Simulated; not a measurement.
{"formula": "HfHSeI", "space_group": "R3m", "property": "orbital make-up of the electronic states", "method": {"name": "r²SCAN+rVV10, with Löwdin's projections of the states", "program": "our DFT code", "known_error": "In our tests on 61 crystals, our DFT code and VASP agreed within 0.05 eV on a centre and 1 point on a share nine times in ten, but another choice of orbitals often changes a share by 10 to 60% of itself, and typically moves a centre by 0.1 eV, or by 0.3 for an early metal's d and 0.7 for a metal's p."}, "notes": ["Our DFT code projects the states on free atoms' orbitals, made orthogonal by Löwdin's method, and our own script averages over energy, so counts and shares are approximate.", "A shell's centre is the mean energy of the middle 80% of its filled states, over all its element's atoms, and its marks are the means around their 10% and 90% points. Its count includes its share of the bonds, so a formally empty shell has one too.", "Energies are from the valence-band top, and states are counted down to −12 eV, or −17 for Hf 5d, Se 4p and I 5p. A shell may have gaps between its marks, so its centre is a mean and needn't be a level. Weight in a distant band can pull a mark far out, and the centre too.", "The shares of the highest filled and the lowest empty state are means over any states that are degenerate with them. Those within 0.3 eV can differ, since a flatter band nearby can outweigh that state.", "The rest of the states lies in shells that aren't named, such as most elements' outer s, or in no orbital, as between the atoms. Most metals' empty p shells aren't projected on, so their neighbours' counts and shares take in part of that weight.", "These states are calculated without spin–orbit coupling, which would split Hf 5d, I 5p and Se 4p.", "The remaining notes are on the crystal's structure and ground state.", "The gap in r²SCAN+rVV10 is typically 20 to 30% too narrow, by our tests.", "With spin–orbit coupling a gap in r²SCAN+rVV10 is usually too narrow, so it needn't be nearer the real one than the gap without."], "values": {"filled_shells": {"Hf 5d": {"electrons_per_atom": 2.9, "centre_eV": null, "lower_mark_eV": null, "upper_mark_eV": -1.3}, "H 1s": {"electrons_per_atom": 1.1, "centre_eV": -4.88, "lower_mark_eV": -6.4, "upper_mark_eV": -1.4}, "Se 4p": {"electrons_per_atom": 4.5, "centre_eV": -2.17, "lower_mark_eV": -4.4, "upper_mark_eV": -1.0}, "I 5p": {"electrons_per_atom": 5.1, "centre_eV": -3.28, "lower_mark_eV": -5.6, "upper_mark_eV": -1.5}}, "shares_within_0.3_eV_of_the_valence_band_top_percent": {"Se 4p": 65, "H 1s": 16, "Hf 5d": 10, "I 5p": 6, "the rest": 3}, "shares_within_0.3_eV_of_the_conduction_band_bottom_percent": {"Hf 5d": 68, "I 5p": 13, "Se 4p": 9, "H 1s": 1, "the rest": 9}, "shares_of_the_highest_filled_state_percent": {"Se 4p": 59, "H 1s": 20, "Hf 5d": 10, "I 5p": 8, "the rest": 3}, "shares_of_the_lowest_empty_state_percent": {"Hf 5d": 66, "I 5p": 14, "Se 4p": 9, "H 1s": 1, "the rest": 10}}, "structure": {"cell": {"a": 3.66, "c": 21.217}, "sites": [["Hf", "3a", 0, 0, 0], ["H", "3a", 0, 0, 0.3401], ["Se", "3a", 0, 0, 0.5885], ["I", "3a", 0, 0, 0.7665]], "relaxed_in": "r²SCAN+rVV10", "starting_structure": "a calculated one from the Alexandria database"}, "ground_state": {"method": "r²SCAN+rVV10", "program": "our DFT code", "energy_above_hull_meV_per_atom": 0, "magnetic_order": "none"}, "notes_on_the_results": {"notes": ["Part of Hf 5d lies far down, among the s bands, which pull its lower mark down to −9.4 eV, and can pull its centre too, which comes out at −3.38 eV, so neither is given as a value."]}, "run_times": {"this_property": ["Our DFT code, r²SCAN+rVV10 single point with density of states (4 atoms, 8×8×8 k-mesh, 18×18×18 k-mesh for the density of states): 10 s on 16 vCPUs (AMD EPYC)."]}}